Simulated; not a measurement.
{"formula": "Ni2TiIn", "space_group": "Fm-3m", "property": "cell", "units": {"volume": "Å³ per atom", "a": "Å"}, "notes": ["A calculated cell leaves out zero-point and thermal expansion, unless its method names them.", "The starting structure is a calculated one from the Materials Project, with 4 atoms in the primitive cell.", "Each ground state has the lowest of a few collinear magnetic orders, which needn't be the real crystal's.", "A method without structure_from relaxed the crystal itself. Its time sums all of its runs on this crystal, with any search of magnetic orders. A method with structure_from starts from that ground state, whose runs its time leaves out, and so does one with relaxed_again_from, which then relaxes the crystal by its own method. Runs on elements and free atoms, which many crystals share, are mostly left out too. Machines differ, so like runs' times can differ severalfold. K-points are counted before symmetry."], "calculated": {"learned potentials": [{"method": "MACE-MPA-0 (a learned potential that was trained on PBE), at its own relaxed structure and not DFT's", "program": "UPET 0.3.1; MACE 0.3.16; ASE 3.30", "calculation": "a look by learned potentials", "values": {"volume": 14.38}, "vCPU_hours": 0.59, "longest_run": "The learned potentials MACE-MPA-0, PET-MAD, PET-OMat and PET-OMATPES, relaxation in each (40 atoms): 49 s on 4 vCPUs (AMD EPYC)", "time_is_shared_with": ["PET-OMATPES", "PET-OMat"]}, {"method": "PET-OMat (a learned potential that was trained on PBE), at its own relaxed structure and not DFT's", "program": "UPET 0.3.1; MACE 0.3.16; ASE 3.30", "calculation": "a look by learned potentials", "values": {"volume": 14.31}, "vCPU_hours": 0.59, "longest_run": "The learned potentials MACE-MPA-0, PET-MAD, PET-OMat and PET-OMATPES, relaxation in each (40 atoms): 49 s on 4 vCPUs (AMD EPYC)", "time_is_shared_with": ["PET-OMATPES", "MACE-MPA-0"]}, {"method": "PET-OMATPES (a learned potential that was trained on r²SCAN), at its own relaxed structure and not DFT's", "program": "UPET 0.3.1; MACE 0.3.16; ASE 3.30", "calculation": "a look by learned potentials", "values": {"volume": 13.96}, "vCPU_hours": 0.59, "longest_run": "The learned potentials MACE-MPA-0, PET-MAD, PET-OMat and PET-OMATPES, relaxation in each (40 atoms): 49 s on 4 vCPUs (AMD EPYC)", "time_is_shared_with": ["PET-OMat", "MACE-MPA-0"]}], "the local density approximation": [{"method": "LDA", "program": "our DFT code", "values": {"volume": 13.3, "a": 5.97}, "magnetic_order": "none", "vCPU_hours": 0.13, "longest_run": "Our DFT code, LDA single point (8 atoms, 432 k-points, spin-polarised, light settings): 12 s on 4 vCPUs (AMD EPYC)"}], "GGAs": [{"method": "AM05", "program": "VASP 6.6.1", "values": {"volume": 13.72, "a": 6.033}, "magnetic_order": "none"}, {"method": "BLYP", "program": "our DFT code", "values": {"volume": 15.02, "a": 6.218}, "magnetic_order": "none", "vCPU_hours": 0.093, "longest_run": "Our DFT code, BLYP relaxation (4 atoms, 15×15×15 k-mesh, 5 steps): 10 s on 4 vCPUs (AMD EPYC)"}, {"method": "PBE", "program": "VASP 6.6.1", "values": {"volume": 14.39, "a": 6.128}, "magnetic_order": "none"}, {"method": "PBE", "program": "our DFT code", "values": {"volume": 14.38, "a": 6.127}, "magnetic_order": "none", "vCPU_hours": 0.12, "longest_run": "Our DFT code, PBE relaxation (4 atoms, 15×15×15 k-mesh, 4 steps): 12 s on 4 vCPUs (AMD EPYC)"}, {"method": "PBEsol", "program": "our DFT code", "values": {"volume": 13.75, "a": 6.036}, "magnetic_order": "none", "vCPU_hours": 0.13, "longest_run": "Our DFT code, PBEsol single point (4 atoms, 8×8×8 k-mesh, spin-polarised, light settings): 11 s on 4 vCPUs (AMD EPYC)"}, {"method": "PBEsol", "program": "VASP 6.6.1", "values": {"volume": 13.75, "a": 6.037}, "magnetic_order": "none"}, {"method": "revPBE", "program": "our DFT code", "values": {"volume": 14.67, "a": 6.168}, "magnetic_order": "none", "vCPU_hours": 0.093, "longest_run": "Our DFT code, revPBE relaxation (4 atoms, 15×15×15 k-mesh, 4 steps): 11 s on 4 vCPUs (AMD EPYC)"}, {"method": "RPBE", "program": "our DFT code", "values": {"volume": 14.78, "a": 6.184}, "magnetic_order": "none", "vCPU_hours": 0.084, "longest_run": "Our DFT code, RPBE single point (8 atoms, 256 k-points, spin-polarised, light settings): 7 s on 4 vCPUs (AMD EPYC)"}], "GGAs with dispersion forces": [{"method": "BEEF-vdW", "program": "VASP 6.6.1", "values": {"volume": 14.57, "a": 6.155}, "magnetic_order": "none"}, {"method": "optB86b-vdW", "program": "VASP 6.6.1", "values": {"volume": 14.03, "a": 6.077}, "magnetic_order": "none"}, {"method": "optB88-vdW", "program": "VASP 6.6.1", "values": {"volume": 14.27, "a": 6.112}, "magnetic_order": "none"}, {"method": "PBE+D3", "program": "our DFT code", "values": {"volume": 13.84, "a": 6.05}, "magnetic_order": "none", "vCPU_hours": 0.13, "longest_run": "Our DFT code, PBE+D3 relaxation (4 atoms, 16×16×16 k-mesh, 3 steps): 12 s on 4 vCPUs (AMD EPYC)"}, {"method": "rev-vdW-DF2", "program": "VASP 6.6.1", "values": {"volume": 14.08, "a": 6.084}, "magnetic_order": "none"}, {"method": "revPBE+D3", "program": "our DFT code", "values": {"volume": 13.63, "a": 6.019}, "magnetic_order": "none", "vCPU_hours": 0.11, "longest_run": "Our DFT code, revPBE+D3 relaxation (4 atoms, 16×16×16 k-mesh, 3 steps): 7 s on 4 vCPUs (AMD EPYC)"}, {"method": "rVV10", "program": "VASP 6.6.1", "values": {"volume": 14.56, "a": 6.153}, "magnetic_order": "none"}, {"method": "vdW-DF-cx", "program": "VASP 6.6.1", "values": {"volume": 13.84, "a": 6.049}, "magnetic_order": "none"}, {"method": "vdW-DF2", "program": "VASP 6.6.1", "values": {"volume": 15.42, "a": 6.271}, "magnetic_order": "none"}, {"method": "vdW-DF3-opt2", "program": "VASP 6.6.1", "values": {"volume": 14.02, "a": 6.076}, "magnetic_order": "none"}], "meta-GGAs": [{"method": "LAK", "program": "VASP 6.6.1", "values": {"volume": 14.72, "a": 6.176}, "magnetic_order": "antiferromagnetic"}, {"method": "MS2", "program": "VASP 6.6.1", "notes": ["In our tests on magnetic metals, MS2's runs in VASP on one structure settled in states up to 0.17 eV per atom apart."], "values": {"volume": 13.81, "a": 6.045}, "magnetic_order": "ferromagnetic, undecided"}, {"method": "revTPSS", "program": "VASP 6.6.1", "values": {"volume": 13.72, "a": 6.032}, "magnetic_order": "none"}, {"method": "r²SCAN", "program": "our DFT code", "values": {"volume": 13.95, "a": 6.067}, "magnetic_order": "none", "vCPU_hours": 0.18, "longest_run": "Our DFT code, r²SCAN single point (8 atoms, 256 k-points, spin-polarised, light settings): 17 s on 4 vCPUs (Intel Xeon Platinum 8488C)"}, {"method": "r²SCAN", "program": "VASP 6.6.1", "values": {"volume": 13.95, "a": 6.066}, "magnetic_order": "none"}, {"method": "r²SCAN", "program": "ABINIT 10.8.3", "values": {"volume": 14.02, "a": 6.076}, "magnetic_order": "none"}, {"method": "r²SCAN+D3", "program": "our DFT code", "values": {"volume": 13.72, "a": 6.033}, "magnetic_order": "none", "vCPU_hours": 0.17, "longest_run": "Our DFT code, r²SCAN+D3 single point (8 atoms, 256 k-points, spin-polarised, light settings): 20 s on 4 vCPUs (AMD EPYC)"}, {"method": "r²SCAN+D4", "program": "our DFT code", "values": {"volume": 13.85, "a": 6.051}, "magnetic_order": "none", "vCPU_hours": 0.16, "longest_run": "Our DFT code, r²SCAN+D4 single point (8 atoms, 256 k-points, spin-polarised, light settings): 16 s on 4 vCPUs (Intel Xeon)"}, {"method": "r²SCAN+rVV10", "program": "our DFT code", "values": {"volume": 13.81, "a": 6.045}, "magnetic_order": "none", "vCPU_hours": 0.15, "longest_run": "Our DFT code, r²SCAN+rVV10 single point (8 atoms, 256 k-points, spin-polarised, light settings): 10 s on 4 vCPUs (AMD EPYC)"}], "hybrid functionals": [{"method": "B3LYP", "program": "our DFT code", "values": {"volume": 14.48, "a": 6.141}, "magnetic_order": "ferromagnetic", "vCPU_hours": 3.3, "longest_run": "Our DFT code, B3LYP relaxation (4 atoms, 7×7×7 k-mesh, spin-polarised, 4 steps): 5.9 min on 16 vCPUs (AMD EPYC)"}, {"method": "HSE06", "program": "our DFT code", "values": {"volume": 13.94, "a": 6.064}, "magnetic_order": "ferromagnetic", "vCPU_hours": 1.5, "longest_run": "Our DFT code, HSE06 relaxation (4 atoms, 7×7×7 k-mesh, spin-polarised, 3 steps): 1.9 min on 16 vCPUs (AMD EPYC)"}, {"method": "HSE06+D3", "program": "our DFT code", "values": {"volume": 13.26, "a": 5.965}, "magnetic_order": "ferromagnetic", "vCPU_hours": 3.4, "longest_run": "Our DFT code, HSE06+D3 relaxation (4 atoms, 432 k-points, spin-polarised, 6 steps): 6.1 min on 16 vCPUs (Intel Xeon)"}, {"method": "HSEsol", "program": "our DFT code", "values": {"volume": 13.51, "a": 6.002}, "magnetic_order": "none", "vCPU_hours": 1.4, "longest_run": "Our DFT code, HSEsol single point (4 atoms, 7×7×7 k-mesh, spin-polarised): 93 s on 16 vCPUs (Intel Xeon)"}, {"method": "PBE0", "program": "our DFT code", "values": {"volume": 13.94, "a": 6.064}, "magnetic_order": "ferromagnetic", "vCPU_hours": 3.1, "longest_run": "Our DFT code, PBE0 single point (4 atoms, 7×7×7 k-mesh, spin-polarised): 3.1 min on 16 vCPUs (Intel Xeon)"}, {"method": "r²SCAN0", "program": "our DFT code", "values": {"volume": 13.72, "a": 6.032}, "magnetic_order": "ferromagnetic", "vCPU_hours": 4.1, "longest_run": "Our DFT code, r²SCAN0 relaxation (4 atoms, 7×7×7 k-mesh, spin-polarised, 4 steps): 4.7 min on 16 vCPUs (Intel Xeon)"}, {"method": "r²SCANh", "program": "our DFT code", "values": {"volume": 13.83, "a": 6.048}, "magnetic_order": "none", "vCPU_hours": 1.0, "longest_run": "Our DFT code, r²SCANh single point (4 atoms, 7×7×7 k-mesh, spin-polarised): 72 s on 16 vCPUs (AMD EPYC)"}]}, "without_a_value": [{"methods": ["PBE+U in our DFT code"], "why": "Our set-up doesn't run it: PBE+U's Hubbard U and elements' energies were fitted to oxides, and don't hold in an alloy."}, {"methods": ["SCAN in VASP"], "why": "Our set-up doesn't run it."}, {"methods": ["r²SCAN-L in VASP"], "why": "Our set-up doesn't run it."}, {"methods": ["OFR2 in VASP"], "why": "Our set-up doesn't run it."}]}